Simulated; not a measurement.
{"material": "amorphous Sc₀.₅Si₀.₅O₁.₅N₀.₁₇ on 4H-SiC", "family": "amorphous insulators on GaN and silicon carbide", "design": {"channel": "4H-SiC", "host": "Sc", "guest": "Si", "share": 0.5, "nitrogen": 0.1}, "what": "one periodic stack of amorphous Sc₀.₅Si₀.₅O₁.₅N₀.₁₇ and 4H-SiC(0001), with two interfaces", "formula": "Sc20C120H24N8O70Si140", "method": "Quenched from the melt with the learned potential PET-MAD, and partly relaxed in r²SCAN with the channel's inner planes held. The barriers use this stack's line-up, HSE06 edges for the channel, and dielectric-dependent PBE0 edges for the vibrating glass. The channel is two mirrored halves, whose backs are capped with hydrogen and face each other across a gap.", "check_against_measurements": {"summary": "Barriers for holes were compared with 18 photoemission values from three groups, mostly of simple oxides on GaN. A change of insulator within one group's values was 0.63 eV off, against 1.03 eV for predicting no change, but among the metal oxides alone it was hardly better than predicting no change. Barriers for electrons failed the same check (1.6 eV off, no better than no change), and oxynitrides, the interface's own dipole and the other properties are unchecked.", "properties": {"barrier for holes": {"bar": "missed, with an error in a change of 0.63 eV, where 0.5 was allowed and predicting no change gives 1.03", "least_change_taken_as_resolved": "0.65 eV"}}, "failed": {"barrier for electrons": "an error in a change of 1.63 eV, against a bar of 0.50 and 1.60 for predicting no change"}}, "known_limit": "Against 12 measured cases on GaN and SiC, ten of this method's conduction edges were within about 0.8 eV, as often high as low. MgO's was about 3 eV too low, and that of an oxide of Al and Ti 1.5 eV too high. So a change in the barrier for electrons between insulators was no better than predicting none.", "caveats": ["By our own rule, a cell is partly crystallised if its cations' strongest Bragg peak is over half a perfect crystal's. Glassy ones have 0.15 to 0.4 of it, and some lie between.", "The hybrid's gaps of these glasses can miss those of real films by about 2 eV either way. Silica's is 9.9 eV against a measured 8.9 (Afanas'ev and Stesmans, 2000), and MgO's barriers on GaN are 2.3 eV for holes and 0.1 for electrons, against a measured 1.2 and 2.8 (Supardan and colleagues, 2019)."], "against_photoemission": "This very pair wasn't compared. In the check's SiO₂ on 4H-SiC, the insulator's conduction edge over the channel's valence edge is 0.13 eV above one group's measured value, and the barrier for holes is 0.88 eV above one group's measured value. Nitrogen moves the valence edge, and this design may miss by another amount.", "quench_ps": 13.8, "partly_crystallised": false, "strongest_bragg_peak_of_the_cations": 0.239, "barriers_ev": {"electrons": 1.259, "holes": 2.195}, "r2scan_gap_at_one_k_point_ev": 2.928, "largest_force_left_ev_angstrom": 0.061, "structure_from_learned_potential": {"lattice_angstrom": [[9.228, 5.328, 0.0], [-9.228, 5.328, 0.0], [0.0, 0.0, 45.386]], "sites_fractional": [["Si", 0.9983, 0.5065, 0.6025], ["Si", 0.1633, 0.8369, 0.6037], ["Si", 0.9997, 0.0058, 0.6041], ["Si", 0.1624, 0.3377, 0.6045], ["Si", 0.3335, 0.6668, 0.6042], ["Si", 0.3323, 0.1694, 0.6044], ["Si", 0.4927, 0.5006, 0.6039], ["Si", 0.668, 0.8348, 0.6041], ["Si", 0.5005, 0.0029, 0.6036], ["Si", 0.6642, 0.3435, 0.6049], ["Si", 0.8327, 0.6719, 0.6013], ["Si", 0.8286, 0.1719, 0.6047], ["C", 0.1681, 0.6714, 0.5903], ["C", 0.3329, 0.0016, 0.5905], ["C", 0.1657, 0.1708, 0.5905], ["C", 0.3298, 0.5011, 0.5888], ["C", 0.5008, 0.8351, 0.5909], ["C", 0.4977, 0.3367, 0.5904], ["C", 0.6626, 0.6669, 0.5899], ["C", 0.8311, 0.0052, 0.5906], ["C", 0.6645, 0.1739, 0.5907], ["C", 0.8308, 0.504, 0.5894], ["C", 0.9991, 0.8381, 0.5887], ["C", 0.9948, 0.3354, 0.5905], ["Si", 0.1673, 0.6676, 0.5485], ["Si", 0.3331, 0.0001, 0.5486], ["Si", 0.1666, 0.1674, 0.5488], ["Si", 0.3326, 0.4999, 0.5481], ["Si", 0.5002, 0.8333, 0.5487], ["Si", 0.4995, 0.3338, 0.5486], ["Si", 0.6655, 0.6666, 0.5482], ["Si", 0.833, 0.0012, 0.5487], ["Si", 0.6664, 0.1684, 0.5486], ["Si", 0.8325, 0.5003, 0.548], ["Si", 0.0002, 0.8344, 0.5479], ["Si", 0.999, 0.3331, 0.5486], ["C", 0.1667, 0.5, 0.5346], ["C", 0.3333, 0.8333, 0.5346], ["C", 0.1667, 1.0, 0.5346], ["C", 0.3333, 0.3333, 0.5346], ["C", 0.5, 0.6667, 0.5346], ["C", 0.5, 0.1667, 0.5346], ["C", 0.6667, 0.5, 0.5346], ["C", 0.8333, 0.8333, 0.5346], ["C", 0.6667, 1.0, 0.5346], ["C", 0.8333, 0.3333, 0.5346], ["C", 0.0, 0.6667, 0.5346], ["C", 0.0, 0.1667, 0.5346], ["Si", 0.1667, 0.5, 0.4928], ["Si", 0.3333, 0.8333, 0.4928], ["Si", 0.1667, 1.0, 0.4928], ["Si", 0.3333, 0.3333, 0.4928], ["Si", 0.5, 0.6667, 0.4928], ["Si", 0.5, 0.1667, 0.4928], ["Si", 0.6667, 0.5, 0.4928], ["Si", 0.8333, 0.8333, 0.4928], ["Si", 0.6667, 1.0, 0.4928], ["Si", 0.8333, 0.3333, 0.4928], ["Si", 0.0, 0.6667, 0.4928], ["Si", 0.0, 0.1667, 0.4928], ["C", 0.1667, 0.6667, 0.479], ["C", 0.3333, 0.0, 0.479], ["C", 0.1667, 0.1667, 0.479], ["C", 0.3333, 0.5, 0.479], ["C", 0.5, 0.8333, 0.479], ["C", 0.5, 0.3333, 0.479], ["C", 0.6667, 0.6667, 0.479], ["C", 0.8333, 0.0, 0.479], ["C", 0.6667, 0.1667, 0.479], ["C", 0.8333, 0.5, 0.479], ["C", 0.0, 0.8333, 0.479], ["C", 0.0, 0.3333, 0.479], ["Si", 0.1667, 0.6667, 0.4374], ["Si", 0.3333, 0.0, 0.4374], ["Si", 0.1667, 0.1667, 0.4374], ["Si", 0.3333, 0.5, 0.4374], ["Si", 0.5, 0.8333, 0.4374], ["Si", 0.5, 0.3333, 0.4374], ["Si", 0.6667, 0.6667, 0.4374], ["Si", 0.8333, 0.0, 0.4374], ["Si", 0.6667, 0.1667, 0.4374], ["Si", 0.8333, 0.5, 0.4374], ["Si", 0.0, 0.8333, 0.4374], ["Si", 0.0, 0.3333, 0.4374], ["C", 1.0, 0.5, 0.4236], ["C", 0.1667, 0.8333, 0.4236], ["C", 0.0, 0.0, 0.4236], ["C", 0.1667, 0.3333, 0.4236], ["C", 0.3333, 0.6667, 0.4236], ["C", 0.3333, 0.1667, 0.4236], ["C", 0.5, 0.5, 0.4236], ["C", 0.6667, 0.8333, 0.4236], ["C", 0.5, 1.0, 0.4236], ["C", 0.6667, 0.3333, 0.4236], ["C", 0.8333, 0.6667, 0.4236], ["C", 0.8333, 0.1667, 0.4236], ["Si", 1.0, 0.5, 0.3819], ["Si", 0.1667, 0.8333, 0.3819], ["Si", 0.0, 0.0, 0.3819], ["Si", 0.1667, 0.3333, 0.3819], ["Si", 0.3333, 0.6667, 0.3819], ["Si", 0.3333, 0.1667, 0.3819], ["Si", 0.5, 0.5, 0.3819], ["Si", 0.6667, 0.8333, 0.3819], ["Si", 0.5, 1.0, 0.3819], ["Si", 0.6667, 0.3333, 0.3819], ["Si", 0.8333, 0.6667, 0.3819], ["Si", 0.8333, 0.1667, 0.3819], ["C", 0.1667, 0.6667, 0.368], ["C", 0.3333, 0.0, 0.368], ["C", 0.1667, 0.1667, 0.368], ["C", 0.3333, 0.5, 0.368], ["C", 0.5, 0.8333, 0.368], ["C", 0.5, 0.3333, 0.368], ["C", 0.6667, 0.6667, 0.368], ["C", 0.8333, 0.0, 0.368], ["C", 0.6667, 0.1667, 0.368], ["C", 0.8333, 0.5, 0.368], ["C", 0.0, 0.8333, 0.368], ["C", 0.0, 0.3333, 0.368], ["H", 0.1667, 0.6667, 0.3444], ["H", 0.3333, 0.0, 0.3444], ["H", 0.1667, 0.1667, 0.3444], ["H", 0.3333, 0.5, 0.3444], ["H", 0.5, 0.8333, 0.3444], ["H", 0.5, 0.3333, 0.3444], ["H", 0.6667, 0.6667, 0.3444], ["H", 0.8333, 0.0, 0.3444], ["H", 0.6667, 0.1667, 0.3444], ["H", 0.8333, 0.5, 0.3444], ["H", 0.0, 0.8333, 0.3444], ["H", 0.0, 0.3333, 0.3444], ["Si", 0.0055, 0.5047, 0.0001], ["Si", 0.1749, 0.8303, 0.9995], ["Si", 0.0034, 0.0065, 0.0003], ["Si", 0.1689, 0.3306, 0.0017], ["Si", 0.342, 0.6668, 0.0004], ["Si", 0.331, 0.1644, 0.9997], ["Si", 0.5001, 0.4982, 0.0032], ["Si", 0.6745, 0.8357, 0.998], ["Si", 0.5026, 0.9976, 0.9996], ["Si", 0.6643, 0.3307, 0.0001], ["Si", 0.8253, 0.6575, 0.9994], ["Si", 0.8359, 0.1738, 0.9964], ["C", 0.1724, 0.6664, 0.0145], ["C", 0.335, 0.9998, 0.0132], ["C", 0.1679, 0.1649, 0.0154], ["C", 0.333, 0.498, 0.0153], ["C", 0.5069, 0.8336, 0.0138], ["C", 0.4988, 0.329, 0.0144], ["C", 0.669, 0.6684, 0.0143], ["C", 0.8363, 0.0053, 0.0123], ["C", 0.6687, 0.1673, 0.0128], ["C", 0.8336, 0.498, 0.0135], ["C", 0.9994, 0.8306, 0.0103], ["C", 0.002, 0.3354, 0.0128], ["Si", 0.168, 0.6666, 0.0557], ["Si", 0.3337, 1.0, 0.0551], ["Si", 0.1668, 0.1663, 0.0562], ["Si", 0.3328, 0.4999, 0.0562], ["Si", 0.5016, 0.8334, 0.0552], ["Si", 0.4994, 0.3317, 0.0558], ["Si", 0.6675, 0.6678, 0.0557], ["Si", 0.8334, 0.0015, 0.0547], ["Si", 0.6674, 0.1667, 0.0548], ["Si", 0.8332, 0.4997, 0.0554], ["Si", 0.9996, 0.8326, 0.0546], ["Si", 0.9998, 0.3334, 0.055], ["C", 0.1667, 0.5, 0.0692], ["C", 0.3333, 0.8333, 0.0692], ["C", 0.1667, 1.0, 0.0692], ["C", 0.3333, 0.3333, 0.0692], ["C", 0.5, 0.6667, 0.0692], ["C", 0.5, 0.1667, 0.0692], ["C", 0.6667, 0.5, 0.0692], ["C", 0.8333, 0.8333, 0.0692], ["C", 0.6667, 1.0, 0.0692], ["C", 0.8333, 0.3333, 0.0692], ["C", 0.0, 0.6667, 0.0692], ["C", 0.0, 0.1667, 0.0692], ["Si", 0.1667, 0.5, 0.111], ["Si", 0.3333, 0.8333, 0.111], ["Si", 0.1667, 1.0, 0.111], ["Si", 0.3333, 0.3333, 0.111], ["Si", 0.5, 0.6667, 0.111], ["Si", 0.5, 0.1667, 0.111], ["Si", 0.6667, 0.5, 0.111], ["Si", 0.8333, 0.8333, 0.111], ["Si", 0.6667, 1.0, 0.111], ["Si", 0.8333, 0.3333, 0.111], ["Si", 0.0, 0.6667, 0.111], ["Si", 0.0, 0.1667, 0.111], ["C", 0.1667, 0.6667, 0.1248], ["C", 0.3333, 0.0, 0.1248], ["C", 0.1667, 0.1667, 0.1248], ["C", 0.3333, 0.5, 0.1248], ["C", 0.5, 0.8333, 0.1248], ["C", 0.5, 0.3333, 0.1248], ["C", 0.6667, 0.6667, 0.1248], ["C", 0.8333, 0.0, 0.1248], ["C", 0.6667, 0.1667, 0.1248], ["C", 0.8333, 0.5, 0.1248], ["C", 0.0, 0.8333, 0.1248], ["C", 0.0, 0.3333, 0.1248], ["Si", 0.1667, 0.6667, 0.1664], ["Si", 0.3333, 0.0, 0.1664], ["Si", 0.1667, 0.1667, 0.1664], ["Si", 0.3333, 0.5, 0.1664], ["Si", 0.5, 0.8333, 0.1664], ["Si", 0.5, 0.3333, 0.1664], ["Si", 0.6667, 0.6667, 0.1664], ["Si", 0.8333, 0.0, 0.1664], ["Si", 0.6667, 0.1667, 0.1664], ["Si", 0.8333, 0.5, 0.1664], ["Si", 0.0, 0.8333, 0.1664], ["Si", 0.0, 0.3333, 0.1664], ["C", 1.0, 0.5, 0.1802], ["C", 0.1667, 0.8333, 0.1802], ["C", 0.0, 0.0, 0.1802], ["C", 0.1667, 0.3333, 0.1802], ["C", 0.3333, 0.6667, 0.1802], ["C", 0.3333, 0.1667, 0.1802], ["C", 0.5, 0.5, 0.1802], ["C", 0.6667, 0.8333, 0.1802], ["C", 0.5, 1.0, 0.1802], ["C", 0.6667, 0.3333, 0.1802], ["C", 0.8333, 0.6667, 0.1802], ["C", 0.8333, 0.1667, 0.1802], ["Si", 1.0, 0.5, 0.2219], ["Si", 0.1667, 0.8333, 0.2219], ["Si", 0.0, 0.0, 0.2219], ["Si", 0.1667, 0.3333, 0.2219], ["Si", 0.3333, 0.6667, 0.2219], ["Si", 0.3333, 0.1667, 0.2219], ["Si", 0.5, 0.5, 0.2219], ["Si", 0.6667, 0.8333, 0.2219], ["Si", 0.5, 1.0, 0.2219], ["Si", 0.6667, 0.3333, 0.2219], ["Si", 0.8333, 0.6667, 0.2219], ["Si", 0.8333, 0.1667, 0.2219], ["C", 0.1667, 0.6667, 0.2358], ["C", 0.3333, 0.0, 0.2358], ["C", 0.1667, 0.1667, 0.2358], ["C", 0.3333, 0.5, 0.2358], ["C", 0.5, 0.8333, 0.2358], ["C", 0.5, 0.3333, 0.2358], ["C", 0.6667, 0.6667, 0.2358], ["C", 0.8333, 0.0, 0.2358], ["C", 0.6667, 0.1667, 0.2358], ["C", 0.8333, 0.5, 0.2358], ["C", 0.0, 0.8333, 0.2358], ["C", 0.0, 0.3333, 0.2358], ["H", 0.1667, 0.6667, 0.2594], ["H", 0.3333, 0.0, 0.2594], ["H", 0.1667, 0.1667, 0.2594], ["H", 0.3333, 0.5, 0.2594], ["H", 0.5, 0.8333, 0.2594], ["H", 0.5, 0.3333, 0.2594], ["H", 0.6667, 0.6667, 0.2594], ["H", 0.8333, 0.0, 0.2594], ["H", 0.6667, 0.1667, 0.2594], ["H", 0.8333, 0.5, 0.2594], ["H", 0.0, 0.8333, 0.2594], ["H", 0.0, 0.3333, 0.2594], ["O", 0.7036, 0.5007, 0.8615], ["Sc", 0.861, 0.7871, 0.7309], ["Si", 0.6383, 0.5148, 0.7314], ["Sc", 0.908, 0.6413, 0.8862], ["N", 0.6973, 0.2176, 0.7495], ["O", 0.3322, 0.1614, 0.6399], ["O", 0.8173, 0.3433, 0.8404], ["O", 0.3255, 0.2429, 0.7847], ["O", 0.8773, 0.8055, 0.6862], ["O", 0.6488, 0.063, 0.9118], ["Si", 0.3287, 0.499, 0.6542], ["Si", 0.105, 0.6698, 0.9423], ["Si", 0.0173, 0.0333, 0.7699], ["O", 0.3061, 0.1582, 0.9634], ["O", 0.2126, 0.1498, 0.7059], ["O", 0.3324, 0.4639, 0.7495], ["O", 0.3763, 0.4921, 0.8063], ["O", 0.6179, 0.1924, 0.6822], ["O", 0.8367, 0.6893, 0.638], ["Sc", 0.4632, 0.7143, 0.7436], ["O", 0.6973, 0.8421, 0.9616], ["O", 0.1781, 0.6128, 0.9187], ["O", 0.0575, 0.0663, 0.8045], ["O", 0.6291, 0.238, 0.8832], ["O", 0.7943, 0.6323, 0.9619], ["Sc", 0.1729, 0.7601, 0.836], ["O", 0.0274, 0.4485, 0.7703], ["O", 0.3821, 0.8071, 0.7162], ["O", 0.4848, 0.6685, 0.9124], ["O", 0.3612, 0.6628, 0.9647], ["O", 0.811, 0.1781, 0.6421], ["Sc", 0.5537, 0.0357, 0.7194], ["O", 0.5224, 0.0054, 0.6394], ["O", 0.3053, 0.975, 0.8222], ["O", 0.301, 0.4847, 0.6893], ["Si", 0.9765, 0.403, 0.8554], ["O", 0.9687, 0.3167, 0.8865], ["N", 0.1041, 0.3831, 0.8343], ["Sc", 0.8961, 0.8337, 0.9355], ["O", 0.9893, 0.5218, 0.638], ["O", 0.4164, 0.872, 0.9006], ["O", 0.5937, 0.4182, 0.6999], ["O", 0.137, 0.6298, 0.6854], ["O", 0.0186, 0.0308, 0.9633], ["O", 0.8417, 0.1985, 0.9608], ["Si", 0.2306, 0.0283, 0.7253], ["Sc", 0.1634, 0.2994, 0.8786], ["Sc", 0.0143, 0.277, 0.7932], ["O", 0.6621, 0.9907, 0.6885], ["O", 0.3122, 0.6818, 0.7726], ["Sc", 0.1764, 0.0296, 0.6648], ["O", 0.567, 0.462, 0.9198], ["O", 0.6088, 0.9346, 0.7521], ["O", 0.3932, 0.0868, 0.7384], ["O", 0.8562, 0.9094, 0.7618], ["O", 0.1797, 0.3141, 0.9658], ["O", 0.8185, 0.1236, 0.7934], ["Sc", 0.2523, 0.1319, 0.8223], ["O", 0.1035, 0.8517, 0.8703], ["Si", 0.6831, 0.0818, 0.7727], ["N", 0.5277, 0.2435, 0.827], ["Si", 0.6635, 0.3342, 0.8527], ["Si", 0.2127, 0.7541, 0.7105], ["O", 0.3444, 0.6522, 0.6401], ["Si", 0.6958, 0.4751, 0.9411], ["O", 0.1484, 0.8388, 0.6399], ["N", 0.1651, 0.362, 0.6415], ["O", 0.8105, 0.4651, 0.9181], ["O", 0.5424, 0.0476, 0.7943], ["O", 0.1906, 0.8114, 0.964], ["O", 0.2341, 0.2885, 0.9184], ["Si", 0.4002, 0.4153, 0.7764], ["Sc", 0.5206, 0.2311, 0.773], ["O", 0.6608, 0.3412, 0.9635], ["Si", 0.1421, 0.627, 0.7721], ["Sc", 0.3667, 0.496, 0.9413], ["Si", 0.6596, 0.0842, 0.6618], ["O", 0.3647, 0.0671, 0.891], ["O", 0.5035, 0.9871, 0.9645], ["Sc", 0.0402, 0.417, 0.67], ["O", 0.8143, 0.5762, 0.7353], ["N", 0.5584, 0.4343, 0.7632], ["Sc", 0.9962, 0.6804, 0.6667], ["O", 0.6322, 0.666, 0.7282], ["O", 0.1086, 0.6714, 0.7394], ["Si", 0.4844, 0.0666, 0.8263], ["N", 0.3536, 0.4868, 0.8673], ["O", 0.1061, 0.9663, 0.7514], ["N", 0.1816, 0.89, 0.7004], ["O", 0.0321, 0.5753, 0.8617], ["Si", 0.1745, 0.1628, 0.9451], ["O", 0.3084, 0.6767, 0.8398], ["O", 0.1852, 0.1302, 0.8644], ["Si", 0.6772, 0.3664, 0.6768], ["Sc", 0.8045, 0.2632, 0.9217], ["Si", 0.5152, 0.0493, 0.8888], ["Sc", 0.3282, 0.6734, 0.8878], ["Si", 0.8416, 0.8399, 0.6533], ["O", 0.8478, 0.4519, 0.6867], ["Sc", 0.5393, 0.8686, 0.9371], ["O", 0.0111, 0.7302, 0.9246], ["O", 0.5293, 0.0037, 0.8538], ["O", 0.6932, 0.8312, 0.6405], ["Si", 0.2918, 0.5147, 0.8347], ["O", 0.0115, 0.529, 0.9641], ["O", 0.0053, 0.3364, 0.7106], ["Sc", 0.5797, 0.5763, 0.8859], ["O", 0.0653, 0.1946, 0.7566], ["O", 0.6646, 0.3701, 0.641], ["N", 0.9897, 0.9916, 0.6416], ["O", 0.7929, 0.7419, 0.8988], ["Sc", 0.8866, 0.4079, 0.7334], ["O", 0.0881, 0.6893, 0.7983], ["O", 0.5023, 0.4939, 0.9682], ["Sc", 0.186, 0.3239, 0.72], ["O", 0.1136, 0.0203, 0.9176], ["O", 0.471, 0.4971, 0.6401], ["Si", 0.1946, 0.0104, 0.887]]}, "structure_after_r2scan": {"lattice_angstrom": [[9.228, 5.328, 0.0], [-9.228, 5.328, 0.0], [0.0, 0.0, 45.386]], "sites_fractional": [["Si", 0.9989, 0.5048, 0.6022], ["Si", 0.1642, 0.8348, 0.6037], ["Si", 0.0008, 0.004, 0.6041], ["Si", 0.1646, 0.3368, 0.6048], ["Si", 0.3351, 0.6655, 0.6043], ["Si", 0.3329, 0.1675, 0.6045], ["Si", 0.4944, 0.4993, 0.6038], ["Si", 0.6693, 0.833, 0.6042], ["Si", 0.5018, 0.0007, 0.6035], ["Si", 0.6647, 0.3407, 0.6048], ["Si", 0.8331, 0.6697, 0.6013], ["Si", 0.8297, 0.1701, 0.6042], ["C", 0.1691, 0.6697, 0.5904], ["C", 0.334, 0.0, 0.5907], ["C", 0.1668, 0.1698, 0.5906], ["C", 0.3311, 0.5002, 0.5889], ["C", 0.5018, 0.8336, 0.5909], ["C", 0.4985, 0.3349, 0.5905], ["C", 0.6637, 0.6655, 0.5898], ["C", 0.8321, 0.0039, 0.5906], ["C", 0.6652, 0.1721, 0.5907], ["C", 0.8311, 0.5021, 0.5894], ["C", 0.9998, 0.8363, 0.5888], ["C", 0.9964, 0.3343, 0.5906], ["Si", 0.1676, 0.6674, 0.5485], ["Si", 0.3333, 0.9997, 0.5487], ["Si", 0.1667, 0.1673, 0.5489], ["Si", 0.3327, 0.4996, 0.5481], ["Si", 0.5004, 0.8328, 0.5487], ["Si", 0.4995, 0.3334, 0.5487], ["Si", 0.6655, 0.6662, 0.5482], ["Si", 0.8331, 0.0009, 0.5487], ["Si", 0.6665, 0.1681, 0.5486], ["Si", 0.8324, 0.4999, 0.548], ["Si", 0.0004, 0.8341, 0.5479], ["Si", 0.9993, 0.3329, 0.5486], ["C", 0.1667, 0.5, 0.5346], ["C", 0.3333, 0.8333, 0.5346], ["C", 0.1667, 1.0, 0.5346], ["C", 0.3333, 0.3333, 0.5346], ["C", 0.5, 0.6667, 0.5346], ["C", 0.5, 0.1667, 0.5346], ["C", 0.6667, 0.5, 0.5346], ["C", 0.8333, 0.8333, 0.5346], ["C", 0.6667, 1.0, 0.5346], ["C", 0.8333, 0.3333, 0.5346], ["C", 0.0, 0.6667, 0.5346], ["C", 0.0, 0.1667, 0.5346], ["Si", 0.1667, 0.5, 0.4928], ["Si", 0.3333, 0.8333, 0.4928], ["Si", 0.1667, 1.0, 0.4928], ["Si", 0.3333, 0.3333, 0.4928], ["Si", 0.5, 0.6667, 0.4928], ["Si", 0.5, 0.1667, 0.4928], ["Si", 0.6667, 0.5, 0.4928], ["Si", 0.8333, 0.8333, 0.4928], ["Si", 0.6667, 1.0, 0.4928], ["Si", 0.8333, 0.3333, 0.4928], ["Si", 0.0, 0.6667, 0.4928], ["Si", 0.0, 0.1667, 0.4928], ["C", 0.1667, 0.6667, 0.479], ["C", 0.3333, 0.0, 0.479], ["C", 0.1667, 0.1667, 0.479], ["C", 0.3333, 0.5, 0.479], ["C", 0.5, 0.8333, 0.479], ["C", 0.5, 0.3333, 0.479], ["C", 0.6667, 0.6667, 0.479], ["C", 0.8333, 0.0, 0.479], ["C", 0.6667, 0.1667, 0.479], ["C", 0.8333, 0.5, 0.479], ["C", 0.0, 0.8333, 0.479], ["C", 0.0, 0.3333, 0.479], ["Si", 0.1667, 0.6667, 0.4374], ["Si", 0.3333, 0.0, 0.4374], ["Si", 0.1667, 0.1667, 0.4374], ["Si", 0.3333, 0.5, 0.4374], ["Si", 0.5, 0.8333, 0.4374], ["Si", 0.5, 0.3333, 0.4374], ["Si", 0.6667, 0.6667, 0.4374], ["Si", 0.8333, 0.0, 0.4374], ["Si", 0.6667, 0.1667, 0.4374], ["Si", 0.8333, 0.5, 0.4374], ["Si", 0.0, 0.8333, 0.4374], ["Si", 0.0, 0.3333, 0.4374], ["C", 1.0, 0.5, 0.4236], ["C", 0.1667, 0.8333, 0.4236], ["C", 0.0, 0.0, 0.4236], ["C", 0.1667, 0.3333, 0.4236], ["C", 0.3333, 0.6667, 0.4236], ["C", 0.3333, 0.1667, 0.4236], ["C", 0.5, 0.5, 0.4236], ["C", 0.6667, 0.8333, 0.4236], ["C", 0.5, 1.0, 0.4236], ["C", 0.6667, 0.3333, 0.4236], ["C", 0.8333, 0.6667, 0.4236], ["C", 0.8333, 0.1667, 0.4236], ["Si", 1.0, 0.5, 0.3819], ["Si", 0.1667, 0.8333, 0.3819], ["Si", 0.0, 0.0, 0.3819], ["Si", 0.1667, 0.3333, 0.3819], ["Si", 0.3333, 0.6667, 0.3819], ["Si", 0.3333, 0.1667, 0.3819], ["Si", 0.5, 0.5, 0.3819], ["Si", 0.6667, 0.8333, 0.3819], ["Si", 0.5, 1.0, 0.3819], ["Si", 0.6667, 0.3333, 0.3819], ["Si", 0.8333, 0.6667, 0.3819], ["Si", 0.8333, 0.1667, 0.3819], ["C", 0.1667, 0.6667, 0.368], ["C", 0.3333, 0.0, 0.368], ["C", 0.1667, 0.1667, 0.368], ["C", 0.3333, 0.5, 0.368], ["C", 0.5, 0.8333, 0.368], ["C", 0.5, 0.3333, 0.368], ["C", 0.6667, 0.6667, 0.368], ["C", 0.8333, 0.0, 0.368], ["C", 0.6667, 0.1667, 0.368], ["C", 0.8333, 0.5, 0.368], ["C", 0.0, 0.8333, 0.368], ["C", 0.0, 0.3333, 0.368], ["H", 0.1667, 0.6667, 0.3444], ["H", 0.3333, 0.0, 0.3444], ["H", 0.1667, 0.1667, 0.3444], ["H", 0.3333, 0.5, 0.3444], ["H", 0.5, 0.8333, 0.3444], ["H", 0.5, 0.3333, 0.3444], ["H", 0.6667, 0.6667, 0.3444], ["H", 0.8333, 0.0, 0.3444], ["H", 0.6667, 0.1667, 0.3444], ["H", 0.8333, 0.5, 0.3444], ["H", 0.0, 0.8333, 0.3444], ["H", 0.0, 0.3333, 0.3444], ["Si", 0.0045, 0.5025, 0.0006], ["Si", 0.1735, 0.8282, 0.9994], ["Si", 0.0021, 0.004, 0.0002], ["Si", 0.1665, 0.3281, 0.002], ["Si", 0.34, 0.6662, 0.0011], ["Si", 0.3305, 0.1628, 0.9998], ["Si", 0.4979, 0.4967, 0.0023], ["Si", 0.6726, 0.8336, 0.9983], ["Si", 0.5018, 0.9965, 0.9994], ["Si", 0.6643, 0.3293, 0.0004], ["Si", 0.825, 0.6556, 0.9994], ["Si", 0.8345, 0.1712, 0.9967], ["C", 0.1708, 0.6652, 0.0148], ["C", 0.3341, 0.9981, 0.0131], ["C", 0.1667, 0.1629, 0.0154], ["C", 0.3315, 0.4965, 0.0152], ["C", 0.5056, 0.8328, 0.0141], ["C", 0.4984, 0.3286, 0.0141], ["C", 0.6676, 0.6657, 0.0139], ["C", 0.8356, 0.0032, 0.0124], ["C", 0.6675, 0.1656, 0.013], ["C", 0.8332, 0.4966, 0.0136], ["C", 0.9989, 0.8291, 0.0101], ["C", 0.0007, 0.3334, 0.013], ["Si", 0.1678, 0.6664, 0.0558], ["Si", 0.3336, 0.9996, 0.055], ["Si", 0.1666, 0.1658, 0.0561], ["Si", 0.3326, 0.4995, 0.0561], ["Si", 0.5015, 0.8334, 0.0553], ["Si", 0.4992, 0.3316, 0.0555], ["Si", 0.667, 0.667, 0.0554], ["Si", 0.8333, 0.0011, 0.0546], ["Si", 0.667, 0.1663, 0.0548], ["Si", 0.833, 0.4993, 0.0554], ["Si", 0.9993, 0.8322, 0.0545], ["Si", 0.9996, 0.3331, 0.0551], ["C", 0.1667, 0.5, 0.0692], ["C", 0.3333, 0.8333, 0.0692], ["C", 0.1667, 1.0, 0.0692], ["C", 0.3333, 0.3333, 0.0692], ["C", 0.5, 0.6667, 0.0692], ["C", 0.5, 0.1667, 0.0692], ["C", 0.6667, 0.5, 0.0692], ["C", 0.8333, 0.8333, 0.0692], ["C", 0.6667, 1.0, 0.0692], ["C", 0.8333, 0.3333, 0.0692], ["C", 0.0, 0.6667, 0.0692], ["C", 0.0, 0.1667, 0.0692], ["Si", 0.1667, 0.5, 0.111], ["Si", 0.3333, 0.8333, 0.111], ["Si", 0.1667, 1.0, 0.111], ["Si", 0.3333, 0.3333, 0.111], ["Si", 0.5, 0.6667, 0.111], ["Si", 0.5, 0.1667, 0.111], ["Si", 0.6667, 0.5, 0.111], ["Si", 0.8333, 0.8333, 0.111], ["Si", 0.6667, 1.0, 0.111], ["Si", 0.8333, 0.3333, 0.111], ["Si", 0.0, 0.6667, 0.111], ["Si", 0.0, 0.1667, 0.111], ["C", 0.1667, 0.6667, 0.1248], ["C", 0.3333, 0.0, 0.1248], ["C", 0.1667, 0.1667, 0.1248], ["C", 0.3333, 0.5, 0.1248], ["C", 0.5, 0.8333, 0.1248], ["C", 0.5, 0.3333, 0.1248], ["C", 0.6667, 0.6667, 0.1248], ["C", 0.8333, 0.0, 0.1248], ["C", 0.6667, 0.1667, 0.1248], ["C", 0.8333, 0.5, 0.1248], ["C", 0.0, 0.8333, 0.1248], ["C", 0.0, 0.3333, 0.1248], ["Si", 0.1667, 0.6667, 0.1664], ["Si", 0.3333, 0.0, 0.1664], ["Si", 0.1667, 0.1667, 0.1664], ["Si", 0.3333, 0.5, 0.1664], ["Si", 0.5, 0.8333, 0.1664], ["Si", 0.5, 0.3333, 0.1664], ["Si", 0.6667, 0.6667, 0.1664], ["Si", 0.8333, 0.0, 0.1664], ["Si", 0.6667, 0.1667, 0.1664], ["Si", 0.8333, 0.5, 0.1664], ["Si", 0.0, 0.8333, 0.1664], ["Si", 0.0, 0.3333, 0.1664], ["C", 1.0, 0.5, 0.1802], ["C", 0.1667, 0.8333, 0.1802], ["C", 0.0, 0.0, 0.1802], ["C", 0.1667, 0.3333, 0.1802], ["C", 0.3333, 0.6667, 0.1802], ["C", 0.3333, 0.1667, 0.1802], ["C", 0.5, 0.5, 0.1802], ["C", 0.6667, 0.8333, 0.1802], ["C", 0.5, 1.0, 0.1802], ["C", 0.6667, 0.3333, 0.1802], ["C", 0.8333, 0.6667, 0.1802], ["C", 0.8333, 0.1667, 0.1802], ["Si", 1.0, 0.5, 0.2219], ["Si", 0.1667, 0.8333, 0.2219], ["Si", 0.0, 0.0, 0.2219], ["Si", 0.1667, 0.3333, 0.2219], ["Si", 0.3333, 0.6667, 0.2219], ["Si", 0.3333, 0.1667, 0.2219], ["Si", 0.5, 0.5, 0.2219], ["Si", 0.6667, 0.8333, 0.2219], ["Si", 0.5, 1.0, 0.2219], ["Si", 0.6667, 0.3333, 0.2219], ["Si", 0.8333, 0.6667, 0.2219], ["Si", 0.8333, 0.1667, 0.2219], ["C", 0.1667, 0.6667, 0.2358], ["C", 0.3333, 0.0, 0.2358], ["C", 0.1667, 0.1667, 0.2358], ["C", 0.3333, 0.5, 0.2358], ["C", 0.5, 0.8333, 0.2358], ["C", 0.5, 0.3333, 0.2358], ["C", 0.6667, 0.6667, 0.2358], ["C", 0.8333, 0.0, 0.2358], ["C", 0.6667, 0.1667, 0.2358], ["C", 0.8333, 0.5, 0.2358], ["C", 0.0, 0.8333, 0.2358], ["C", 0.0, 0.3333, 0.2358], ["H", 0.1667, 0.6667, 0.2594], ["H", 0.3333, 0.0, 0.2594], ["H", 0.1667, 0.1667, 0.2594], ["H", 0.3333, 0.5, 0.2594], ["H", 0.5, 0.8333, 0.2594], ["H", 0.5, 0.3333, 0.2594], ["H", 0.6667, 0.6667, 0.2594], ["H", 0.8333, 0.0, 0.2594], ["H", 0.6667, 0.1667, 0.2594], ["H", 0.8333, 0.5, 0.2594], ["H", 0.0, 0.8333, 0.2594], ["H", 0.0, 0.3333, 0.2594], ["O", 0.7071, 0.4913, 0.8619], ["Sc", 0.8685, 0.7789, 0.7306], ["Si", 0.6471, 0.5073, 0.7315], ["Sc", 0.9109, 0.6325, 0.8856], ["N", 0.7075, 0.2072, 0.7496], ["O", 0.3303, 0.1574, 0.6401], ["O", 0.8206, 0.3347, 0.8409], ["O", 0.337, 0.2302, 0.783], ["O", 0.8834, 0.8043, 0.6861], ["O", 0.6488, 0.05, 0.9117], ["Si", 0.3337, 0.4991, 0.6546], ["Si", 0.1089, 0.6624, 0.9426], ["Si", 0.0365, 0.0313, 0.7697], ["O", 0.3052, 0.1547, 0.9637], ["O", 0.2196, 0.1411, 0.7061], ["O", 0.3432, 0.4546, 0.7489], ["O", 0.3715, 0.4683, 0.8063], ["O", 0.62, 0.1841, 0.6822], ["O", 0.8383, 0.6857, 0.6382], ["Sc", 0.4674, 0.7012, 0.7426], ["O", 0.6907, 0.838, 0.9622], ["O", 0.1842, 0.6018, 0.9199], ["O", 0.073, 0.0749, 0.8044], ["O", 0.6319, 0.2278, 0.8835], ["O", 0.7975, 0.628, 0.9615], ["Sc", 0.1783, 0.7515, 0.8355], ["O", 0.0359, 0.4366, 0.7706], ["O", 0.3864, 0.797, 0.7159], ["O", 0.4817, 0.658, 0.9127], ["O", 0.3577, 0.6646, 0.9654], ["O", 0.8147, 0.1768, 0.6421], ["Sc", 0.5612, 0.0248, 0.7193], ["O", 0.5257, 0.0012, 0.6394], ["O", 0.3109, 0.9685, 0.8222], ["O", 0.3183, 0.4859, 0.69], ["Si", 0.9798, 0.3941, 0.8557], ["O", 0.9701, 0.3067, 0.8867], ["N", 0.1062, 0.3742, 0.8348], ["Sc", 0.9063, 0.8274, 0.9348], ["O", 0.9893, 0.5172, 0.6378], ["O", 0.4134, 0.8618, 0.9001], ["O", 0.5991, 0.4108, 0.7002], ["O", 0.1383, 0.6205, 0.6847], ["O", 0.0181, 0.0263, 0.9629], ["O", 0.8403, 0.1925, 0.961], ["Si", 0.2426, 0.0222, 0.7253], ["Sc", 0.163, 0.2877, 0.8786], ["Sc", 0.0223, 0.2626, 0.7936], ["O", 0.6704, 0.9858, 0.6878], ["O", 0.3204, 0.6698, 0.7724], ["Sc", 0.1768, 0.0216, 0.6647], ["O", 0.5769, 0.454, 0.9199], ["O", 0.6154, 0.9227, 0.7522], ["O", 0.4086, 0.083, 0.7367], ["O", 0.8764, 0.9026, 0.7622], ["O", 0.1741, 0.3089, 0.966], ["O", 0.8248, 0.1104, 0.7938], ["Sc", 0.2699, 0.1342, 0.8226], ["O", 0.1066, 0.8433, 0.87], ["Si", 0.6907, 0.0699, 0.7729], ["N", 0.5317, 0.2338, 0.8274], ["Si", 0.6674, 0.3255, 0.8532], ["Si", 0.2162, 0.7429, 0.71], ["O", 0.3479, 0.6508, 0.6402], ["Si", 0.7061, 0.4706, 0.9408], ["O", 0.149, 0.8339, 0.64], ["N", 0.1693, 0.3615, 0.6421], ["O", 0.8195, 0.458, 0.9181], ["O", 0.5497, 0.0395, 0.7942], ["O", 0.1889, 0.8067, 0.964], ["O", 0.2312, 0.2818, 0.9186], ["Si", 0.4074, 0.403, 0.7759], ["Sc", 0.5324, 0.223, 0.772], ["O", 0.6639, 0.3383, 0.9638], ["Si", 0.1502, 0.6147, 0.7719], ["Sc", 0.3497, 0.4938, 0.9422], ["Si", 0.6629, 0.0788, 0.6614], ["O", 0.3678, 0.0594, 0.8908], ["O", 0.5039, 0.9855, 0.9644], ["Sc", 0.0318, 0.402, 0.6686], ["O", 0.8231, 0.5681, 0.7349], ["N", 0.5694, 0.4284, 0.7635], ["Sc", 0.9981, 0.6719, 0.6661], ["O", 0.6428, 0.6596, 0.7286], ["O", 0.1148, 0.6552, 0.7389], ["Si", 0.4899, 0.0574, 0.8262], ["N", 0.3552, 0.4742, 0.8673], ["O", 0.1327, 0.9685, 0.7536], ["N", 0.1852, 0.8802, 0.7013], ["O", 0.0391, 0.5671, 0.8621], ["Si", 0.1741, 0.1585, 0.9454], ["O", 0.3123, 0.6653, 0.8391], ["O", 0.1898, 0.1217, 0.864], ["Si", 0.6798, 0.3577, 0.6767], ["Sc", 0.8035, 0.2522, 0.9215], ["Si", 0.5166, 0.0385, 0.8887], ["Sc", 0.329, 0.6635, 0.8875], ["Si", 0.8447, 0.8368, 0.6533], ["O", 0.8501, 0.4402, 0.6865], ["Sc", 0.5342, 0.8588, 0.9381], ["O", 0.0163, 0.7207, 0.9237], ["O", 0.5333, 0.9937, 0.8537], ["O", 0.6968, 0.829, 0.6405], ["Si", 0.2936, 0.5017, 0.8347], ["O", 0.013, 0.5246, 0.9646], ["O", 0.0154, 0.3334, 0.71], ["Sc", 0.5813, 0.5664, 0.8872], ["O", 0.0746, 0.1881, 0.7555], ["O", 0.6654, 0.3642, 0.6412], ["N", 0.9924, 0.9888, 0.6417], ["O", 0.7964, 0.7323, 0.8992], ["Sc", 0.8979, 0.4013, 0.7335], ["O", 0.0962, 0.6796, 0.7977], ["O", 0.4915, 0.4924, 0.9672], ["Sc", 0.1948, 0.3184, 0.719], ["O", 0.116, 0.0126, 0.9173], ["O", 0.474, 0.4956, 0.6399], ["Si", 0.1974, 0.0017, 0.8867]]}, "definitions": "The barrier for holes is the channel's valence edge less the insulator's, and that for electrons is the insulator's conduction edge less the channel's. By our own rule, the glass's valence edge passes over one filled level for every 20 anions, which in oxides usually puts it 0.2 to 0.7 eV under the highest, and with nitrogen can put it further. Its conduction edge passes over up to as many empty levels that are spread over fewer than ten atoms.", "run_times": ["r²SCAN and HSE06 on the channel's crystal (8 atoms): 8 s on 16 vCPUs (Intel Xeon).", "melt, quench and vibrations of the glass with PET-MAD, 6 runs (112 atoms): 2,454 to 2,756 s each on 4 vCPUs (AMD EPYC).", "r²SCAN relaxation of the glass in the DFT code, 6 runs (112 atoms): 258 to 457 s each on 16 vCPUs (Intel Xeon).", "levels of the glass in the DFT code, once with HSE06 and twice with dielectric-dependent PBE0, 6 runs (112 atoms): 338 to 766 s each on 16 vCPUs (Intel Xeon).", "melt and quench of the insulator on the channel with PET-MAD, 10 runs (286 atoms): 580 to 1,514 s each on 16 vCPUs (AMD EPYC, Intel Xeon).", "r²SCAN relaxation of the stack in the DFT code, 10 runs (382 atoms): 245 to 644 s each on 16 vCPUs (Intel Xeon)."]}